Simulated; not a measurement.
{"formula": "H5IO6", "space_group": "P2_1/c", "property": "spin–orbit splittings at the band edges", "method": {"name": "r²SCAN with spin–orbit coupling", "program": "dft", "known_error": "In our tests on 11 semiconductors with no atom heavier than tellurium, r²SCAN's split-off energies were typically 5% under the measured ones (in Carrier and Wei, arXiv:cond-mat/0403409), while its gaps are usually too narrow, and its spin splittings have had only one test against measurement (Sakano et al., arXiv:1205.3005)."}, "notes": ["The bands, and so the gap, were made self-consistent with spin–orbit coupling, with no atom moved.", "The crystal has an inversion, which with time reversal keeps every level twofold, so no band's spins are split.", "Coordinates of k are in the reciprocal axes of the conventional cell.", "The remaining notes are on the crystal's structure and ground state.", "In a crystal of molecules, the gap in r²SCAN+rVV10 was typically 35 to 45% narrower than by G₀W₀ in our tests."], "structure": {"cell": {"a": 4.888, "b": 18.227, "c": 5.556, "beta": 120.21}, "sites": [["H", "4e", 0.0106, 0.2401, 0.2315], ["H", "4e", 0.1459, 0.0583, 0.1446], ["H", "4e", 0.3428, 0.4998, 0.157], ["H", "4e", 0.3987, 0.1338, 0.8755], ["H", "4e", 0.4546, 0.6907, 0.0174], ["I", "4e", 0.139, 0.6211, 0.1661], ["O", "4e", 0.0824, 0.5655, 0.4257], ["O", "4e", 0.1356, 0.1977, 0.345], ["O", "4e", 0.1945, 0.0804, 0.6337], ["O", "4e", 0.2248, 0.6808, 0.9283], ["O", "4e", 0.4372, 0.5504, 0.1877], ["O", "4e", 0.4776, 0.6698, 0.4663]], "relaxed_in": "r²SCAN+rVV10", "starting_structure": "a measured one from the Crystallography Open Database"}, "values": {"r²SCAN_gap_without_the_coupling_eV": 3.39, "r²SCAN_gap_with_the_coupling_eV": 3.4, "valence_top_at": "near k = (0.25, 0, 0.33)", "conduction_bottom_at": "Γ", "valence_spin_splitting_meV": 0, "valence_spin_splitting_coefficient_α_eV_Å": 0, "conduction_spin_splitting_meV": 0, "conduction_spin_splitting_coefficient_α_eV_Å": 0}, "ground_state": {"method": "r²SCAN+rVV10", "program": "dft", "energy_above_hull_meV_per_atom": 35, "magnetic_order": "none"}, "notes_on_the_results": {"notes": ["Without the coupling, neither edge is a threefold level that lies clear of the other bands, so no split-off energy is given."]}, "run_times": {"this_property": ["r²SCAN single point (48 atoms, 24 k-points): 28 s on 4 vCPUs (Intel Xeon).", "r²SCAN single point (48 atoms, 84 k-points): 27 s on 16 vCPUs (Intel Xeon).", "r²SCAN single point with band energies, 3 runs (48 atoms, 24 k-points): from 28 s (bands at 32 k-points) to 34 s (bands at 73 k-points) on 16 vCPUs (Intel Xeon), summing to 91 s.", "r²SCAN+SOC single point with band energies (48 atoms, 24 k-points, with a search for the band edges over many further k-points): 17 s on 16 vCPUs (AMD EPYC).", "Together these used 38 vCPU-minutes."]}}